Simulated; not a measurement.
{"formula": "Ca10VO4(PO4)5F2", "space_group": "Pm", "property": "elastic stiffness", "method": {"name": "r²SCAN, from the stresses under small strains with the atoms relaxed, at 0 K", "program": "dft", "known_error": "In our tests of r²SCAN on semiconductors and insulators without moments, the bulk modulus was typically 6% from the measured one (167 crystals), and the shear modulus 4%, mostly too high (57)."}, "notes": ["The remaining notes are on the crystal's structure and ground state.", "In our tests on thirteen oxides of pentavalent V, the gap in r²SCAN was from 13% narrower than the measured one to 30% wider, and more often wider."], "caution": "Some of these results are doubtful; see the notes after them.", "values": {"bulk_modulus_GPa": null, "shear_modulus_GPa": null, "young_modulus_GPa": null, "poisson_ratio": null, "elastically_stable": null, "elastic_constants_GPa": null, "density_g_per_cm3": 3.22}, "structure": {"cell": {"a": 9.405, "b": 6.882, "c": 9.417, "beta": 119.63}, "sites": [["Ca", "1a", 0, 0, 0], ["Ca", "1a", 0.2407, 0, 0.5007], ["Ca", "1a", 0.4841, 0, 0.2568], ["Ca", "1b", 0.242, 0.5, 0.0059], ["Ca", "1b", 0.485, 0.5, 0.4987], ["Ca", "1b", 1.002, 0.5, 0.2528], ["Ca", "2c", 0.5713, 0.2522, 0.9161], ["Ca", "2c", 0.9087, 0.2496, 0.5907], ["V", "1a", 0.8439, 0, 0.2226], ["P", "1a", 0.2688, 0, 0.8864], ["P", "1a", 0.6107, 0, 0.6529], ["P", "1b", 0.2123, 0.5, 0.6206], ["P", "1b", 0.6411, 0.5, 0.2822], ["P", "1b", 0.8684, 0.5, 0.8489], ["O", "1a", 0.0824, 0, 0.7736], ["O", "1a", 0.3596, 0, 0.7871], ["O", "1a", 0.6346, 0, 0.1188], ["O", "1a", 0.7068, 0, 0.8419], ["O", "1a", 0.7267, 0, 0.582], ["O", "1a", 0.929, 0, 0.4301], ["O", "1b", 0.1179, 0.5, 0.7163], ["O", "1b", 0.3977, 0.5, 0.7386], ["O", "1b", 0.5701, 0.5, 0.0957], ["O", "1b", 0.7507, 0.5, 0.9174], ["O", "1b", 0.7723, 0.5, 0.6597], ["O", "1b", 0.8306, 0.5, 0.3735], ["O", "2c", 0.1599, 0.3204, 0.5087], ["O", "2c", 0.3223, 0.1804, 0.9976], ["O", "2c", 0.4986, 0.1801, 0.5962], ["O", "2c", 0.5842, 0.3194, 0.3376], ["O", "2c", 0.9058, 0.1939, 0.1572], ["O", "2c", 0.9807, 0.3203, 0.9037], ["F", "1a", 0.2384, 0, 0.2539], ["F", "1b", 0.2446, 0.5, 0.2509]], "relaxed_in": "r²SCAN", "starting_structure": "a calculated one from the Materials Project"}, "ground_state": {"method": "r²SCAN", "program": "dft", "energy_above_hull_meV_per_atom": 2, "magnetic_order": "none"}, "notes_on_the_results": {"notes": ["A strain of about 1% moves atoms by up to 0.20 Å, too far for the stresses to be taken as linear in it, so there are no reliable elastic constants. The crystal is very soft along that motion, or unstable. Atoms of the site O14, counting that element's sites in the structure's order, move furthest, one of them roughly along [1−1−1], under the strain ε₂ = −1%, ε₄ = +1.5% (x along a and y in the plane of a and b).", "A linear fit to the stresses all the same gives, in GPa, C₁₁ = 147, C₁₂ = 65.3, C₁₃ = 46.3, C₂₂ = 186, C₂₃ = 68.8, C₃₃ = 143, C₄₄ = 23.7, C₅₅ = 50.1, C₆₆ = 28.6, C₁₅ = −2.3, C₂₅ = 0.6, C₃₅ = −2.1, C₄₆ = 9.5 (atoms relaxed under strains of about 1%, x along a and y in the plane of a and b). Hill's mean of those gives a bulk modulus of 91.4 GPa and a shear modulus of 36.7 GPa. These numbers may be far off, and don't count as results."]}, "run_times": {"this_property": ["r²SCAN relaxation in a fixed cell for the elastic constants, 2 runs (42 atoms, 36 k-points, 5 steps): 2.9 to 11 min each on 4 vCPUs.", "r²SCAN relaxation in a fixed cell for the elastic constants, 4 runs (42 atoms, 36 k-points): from 5 s (5 steps) to 7 s (7 steps) on one H100 GPU, summing to 23 s.", "r²SCAN relaxation in a fixed cell for the elastic constants, 2 runs (42 atoms, 36 k-points, 7 steps): 71 to 90 s each on 16 vCPUs.", "Together these used 99 vCPU-minutes and 23 s of an H100."]}}